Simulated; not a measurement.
{"formula": "HfO2", "space_group": "P4_2/nmc", "property": "point defect", "of": {"defect": "Nb on Hf's site"}, "method": {"name": "HSE06 supercell at one k-point, with the atoms relaxed from where r²SCAN left them after a search in PBEsol, and corrected for its size, with r²SCAN's changes of energy in a larger supercell of 144 atoms", "program": "VASP 6.6.1, with our DFT code for the band gap and the permittivities, and pydefect 0.10.1 for the correction", "known_error": "Twenty donors' levels were 0.13 eV from measured ones on average, but the eight deeper than 0.1 eV were 0.3 off and the worst 1.2; those tests had no larger supercell and no relaxation in the hybrid."}, "notes": ["Charges from +1 to −1 were calculated, in a supercell of 60 atoms whose images lie 9.5 Å apart. There, at one mean-value k-point, away from Γ, VASP relaxed ten defect structures with PBEsol, and then, with r²SCAN, the best at each charge that the defect held. A relaxation stops, often at its first step in the second functional, once it is predicted to gain under 4 meV more in the first or 8 meV in the second, and that gain is counted. One that runs out of steps may have up to 50 meV left. The size correction (after Kumagai and Oba) uses a static permittivity of 17 to 174 by axis.", "Where Nb has a partly filled d or f shell, its levels are less sure, since its starting structures and spins are r²SCAN's, and a hybrid too can misplace such a shell.", "Each charge's spin was chosen in PBEsol, at a k-point that splits degenerate levels, so a higher one may be the true one. Only the nearest neighbours are listed, so longer bonds may be left out.", "The remaining notes are on the crystal's structure and ground state.", "The gap in r²SCAN is typically 20 to 30% too narrow, by our tests."], "caution": "Some of these results are doubtful; see the notes after them.", "structure": {"origin_choice": 2, "cell": {"a": 3.577, "c": 5.203}, "sites": [["Hf", "2a", 0.75, 0.25, 0.75], ["O", "4d", 0.25, 0.25, 0.0539]], "relaxed_in": "r²SCAN", "starting_structure": "a calculated one from the Materials Project"}, "values": {"host_band_gap_eV": 6.37, "stable_charges": [1, 0, -1], "transition_levels": [{"charges": "+1/0", "above_valence_band_eV": 3.84, "below_conduction_band_eV": 2.53}, {"charges": "0/-1", "above_valence_band_eV": 4.34, "below_conduction_band_eV": 2.03}], "capture_of_a_carrier": {"charge_before": 0, "captures": "hole", "zero_phonon_line_eV": 3.84, "relaxation_energy_eV": 1.1, "mean_phonon_energy_meV": 67, "huang_rhys_factor": 16.3, "classical_barrier_to_nonradiative_capture_eV": 1.71, "emission_peak_if_radiative_eV": 2.74, "emission_width_at_300_K_eV": 0.69}}, "ground_state": {"method": "r²SCAN", "program": "our DFT code", "energy_above_hull_meV_per_atom": 48, "magnetic_order": "none"}, "notes_on_the_results": {"notes": ["VASP then relaxed the perfect cell and three of the defect's structures in HSE06, on the same lattice. The perfect cell's atoms hardly moved. The valence-band top is the perfect cell's highest level, moved by r²SCAN's step from its k-point to the true top, and the gap of 6.4 eV is HSE06's by our DFT code. These values leave out spin–orbit coupling, which hardly changes the ground state's gap.", "With r²SCAN, VASP also relaxed the states that are stable or nearly so in a larger supercell, of 144 atoms whose images lie 12.6 Å apart, and corrected them likewise. That changed their energies by +0.03 eV at +1, +0.01 eV at 0 and +0.04 eV at −1. HSE06 wasn't run in that cell, and its energies at those charges are given the same changes.", "As the Fermi level rises through the gap, the defect's charge goes from +1 to 0, then −1. (+1/0) lies 3.84 eV above the valence-band top and 2.53 eV below the conduction-band bottom. (0/−1) lies 4.34 eV above the valence-band top and 2.03 eV below the conduction-band bottom.", "Counting from the valence-band top, the study from r²SCAN's energies, in the same gap, has (+1/0) at 3.94 eV; (0/−1) at 4.37 eV.", "At a charge of +1, it has 8 O at 1.93 to 2.46 Å, where Hf had 8 O at 2.06 to 2.39 Å. At a charge of 0, with one unpaired electron and 93% of the atoms' spin on one Nb, it has 8 O at 2.02 to 2.44 Å, where Hf had 8 O at 2.06 to 2.39 Å. At a charge of −1, with two unpaired electrons and 94% of the atoms' spin on one Nb, it has 8 O at 2.15 to 2.42 Å, where Hf had 8 O at 2.06 to 2.39 Å.", "The defect's own relaxation in HSE06 gained 0.01 eV at +1, 0.01 eV at 0 and 0.01 eV at −1.", "At a charge of 0 the defect can capture a hole from the valence-band top, which frees 3.84 eV. The atoms then move, by 3.1 amu^½ Å in mass-weighted distance, and give 1.10 eV to phonons, so the emission peaks at 2.74 eV. Of that relaxation, 0.47 eV is the correction for the cell's size, mostly for the ions' polarisation beyond it. The motion and its forces are only those within the cell. By the forces that set off that motion, the phonons' mean energy is 67 meV, and so the Huang–Rhys factor is 16. That makes the band 0.64 eV wide at half its height in the cold, and 0.69 eV at 300 K. The two states' parabolas cross 1.7 eV up, which is the classical barrier to capture without light. Any error in HSE06's gap passes into these energies. Stiff modes rule the phonons' mean energy, so the Huang–Rhys factor is a lower bound. In our one test, HSE06 put the emission of C in GaN 0.6 eV too low.", "HSE06 often makes so wide a gap too narrow, by a few tenths of an eV or, in the widest, by over 2 eV, so levels may lie further from one edge or both than is given, and one just inside the true gap may be missed.", "The remaining notes are on the crystal's structure and ground state.", "The crystal lies 48 meV per atom above another structure of this formula, a measured one (COD 1528988) in space group P2_1/c."]}, "run_times": {"this_property": ["Our DFT code, r²SCAN single point (6 atoms, 150 k-points): 5 s on 4 vCPUs (AMD EPYC).", "Our DFT code, HSE06 single point with band energies (6 atoms, 72 k-points, bands at 3 k-points): 16 s on 16 vCPUs (AMD EPYC).", "Our DFT code, r²SCAN single point with band energies (6 atoms, 256 k-points, bands at 4 k-points): 7 s on 4 vCPUs (AMD EPYC).", "Our DFT code, r²SCAN DFPT Γ-point phonons, permittivity and Born charges with their ground state (6 atoms, 150 k-points, further k-points of its own for the field's response): 28 s on 4 vCPUs (AMD EPYC).", "pydefect, finite-size charge corrections, 15 runs: 2 to 4 s each on 4 vCPUs, summing to 42 s.", "Its runs, timed or not, include those on the perfect crystal, and the semilocal search for the defect's structures."]}}